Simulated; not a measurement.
{"formula": "C13H17NO", "space_group": "P2_1", "property": "refractive index and optical absorption", "method": {"name": "r²SCAN+rVV10 by independent particles, moved to HSE06's gap, without excitons, local fields, phonons or spin–orbit coupling", "program": "dft", "known_error": "In our tests on three crystals of molecules or rare-gas atoms the refractive index was 6 to 9% too high, partly because their relaxed cells are denser than the measured ones."}, "notes": ["Local fields, which are strong in a molecule or a molecular ion, would lower the index most along its bonds, and can halve the birefringence, though they hardly changed a carbonate's.", "The onsets rest on HSE06's gap, which is too narrow in such crystals, and leave out excitons, which lower a real edge and so take back much of that error, or reverse it. In our two tests, that gap lay 0.3 and 0.4 eV above the measured edge of absorption.", "The remaining notes are on the crystal's structure and ground state.", "In a crystal of molecules, the gap in r²SCAN+rVV10 was typically 35 to 45% narrower than by G₀W₀ in our tests."], "values": {"refractive_index_at_long_wavelengths": 1.7, "electronic_permittivity": 2.89, "refractive_index_at_589_nm": 1.73, "refractive_index_at_589_nm_by_polarisation": {"at 28° from c": 1.64, "along b": 1.75, "at 29° from a": 1.8}, "birefringence_at_long_wavelengths": 0.14, "birefringence_at_589_nm": 0.152, "abbe_number": 31, "onset_of_direct_absorption_at_1_per_μm_eV": 4.97, "onset_above_band_gap_eV": 0.12, "onset_of_direct_absorption_at_10_per_μm_eV": 5.03, "direct_absorption_at_589_nm_per_μm": 0, "efficiency_of_an_ideal_solar_cell_0.5_μm_thick_by_direct_absorption_percent": 0.0}, "structure": {"cell": {"a": 5.144, "b": 6.468, "c": 15.927, "beta": 91.61}, "sites": [["C", "2a", 0.0012, 0, 0.284], ["C", "2a", 0.0598, 0.177, 0.3416], ["C", "2a", 0.0772, 1.0107, 0.6076], ["C", "2a", 0.117, 0.8405, 0.6593], ["C", "2a", 0.1381, 0.5165, 0.4473], ["C", "2a", 0.1622, 0.6311, 0.044], ["C", "2a", 0.1735, 0.7232, 0.1974], ["C", "2a", 0.192, 0.8057, 0.1079], ["C", "2a", 0.2784, 0.1852, 0.3953], ["C", "2a", 0.315, 0.3537, 0.4486], ["C", "2a", 0.3402, 0.3785, 0.1515], ["C", "2a", 0.3575, 0.4577, 0.0615], ["C", "2a", 0.374, 0.5546, 0.2146], ["H", "2a", -0.0213, 0.6597, 0.2056], ["H", "2a", 0.0351, 0.0675, 0.9532], ["H", "2a", 0.0432, 0.9242, 0.0972], ["H", "2a", 0.1661, 0.6474, 0.4892], ["H", "2a", 0.1823, 0.6912, 0.9802], ["H", "2a", 0.2139, 0.1383, 0.6101], ["H", "2a", 0.1494, 0.3059, 0.1594], ["H", "2a", 0.2848, 0.8313, 0.7015], ["H", "2a", 0.3261, 0.3311, 0.0168], ["H", "2a", 0.382, 0.8807, 0.102], ["H", "2a", 0.3896, 0.9405, 0.2701], ["H", "2a", 0.3548, 0.4991, 0.2789], ["H", "2a", 0.4194, 0.0605, 0.396], ["H", "2a", 0.4837, 0.3585, 0.4908], ["H", "2a", 0.4317, 0.1226, 0.7898], ["H", "2a", 0.4455, 0.0163, 0.9483], ["H", "2a", 0.4856, 0.2578, 0.164], ["O", "2a", 0.2266, 0.4606, 0.7384], ["N", "2a", 0.205, 0.8896, 0.2583]], "relaxed_in": "r²SCAN+rVV10", "starting_structure": "a measured one from the Crystallography Open Database"}, "ground_state": {"method": "r²SCAN+rVV10", "program": "dft", "energy_above_hull_meV_per_atom": 100, "magnetic_order": "none"}, "notes_on_the_results": {"notes": ["Every transition is moved up by 0.93 eV, which makes the least direct gap 4.95 eV, as in HSE06. The band gap in HSE06 is 4.85 eV, and without phonons nothing is absorbed between the two.", "The transition across r²SCAN+rVV10's least direct gap, at Γ, is weak: its Kane energy 2|p|²/m is 0.10 eV, as a mean over polarisations. The first transition at that point whose mean Kane energy is 1 eV or more lies 0.74 eV higher. But absorption is strong just above that gap, so the transition across the least direct gap doesn't describe the edge.", "The polarisations' onsets lie close together: their spread, from where one reaches 1 per μm to where all do, is 0.03 eV.", "Up to 12 eV, the mean ε₂, smoothed by 0.1 eV, has peaks of 2.5 at 5.3 eV, 3.4 at 5.8 eV, 1.1 at 7.5 eV and 1.1 at 8.9 eV.", "The remaining notes are on the crystal's structure and ground state.", "Its volume ends 7% smaller than in the measured structure from which it began. The calculation leaves out thermal and zero-point expansion."]}, "run_times": {"this_property": ["HSE06 single point with band energies (64 atoms, 12 k-points, bands at 7 k-points): 40 s on 16 vCPUs (AMD EPYC).", "r²SCAN+rVV10 single point with independent-particle optics (64 atoms, 40 k-points, 20-point k-mesh for the optics, 219 bands, k·p interpolation between the k-points): 46 s on 16 vCPUs (AMD EPYC).", "r²SCAN+rVV10 single point with independent-particle optics (64 atoms, 40 k-points, 1 k-point for the optics, 91 empty bands): 32 s on 16 vCPUs (AMD EPYC).", "Together these used 31 vCPU-minutes."]}}